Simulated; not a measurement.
{"formula": "HfGeS", "space_group": "P4/nmm", "property": "optical response and colour of a metal", "method": {"name": "r²SCAN", "program": "dft", "known_error": "In our tests on 21 metals, its reflectance near 633 nm missed the measured one by 4 percentage points in the median, but by 19 to 28 in copper, TiN and AuAl₂, and in an earlier test by 38 in VN."}, "notes": ["The spectrum is that of independent particles, without local fields or spin–orbit coupling. The free electrons' damping isn't calculated, but taken as 0.1 eV. The transitions between bands are smeared by 0.1 eV, and their lifetimes, which would smooth peaks and dips, are left out.", "A reflectance is a flat surface's at normal incidence, and the colour is that of its mirror reflection in daylight. They and ε are means over polarisations. The film is free-standing and has that mean ε, and the sunlight is AM1.5G. The sphere is far smaller than the wavelength, and a value for a range is a mean over photon energy. The dip is the lowest clear local minimum from 390 to 750 nm, and its place is only rough.", "The lowest plasmon is taken as the first energy at which ε₁ rises through zero with an ε₂ under 2, or under 5 if that zero is sharp. The strongest peak of energy loss can lie far higher. Over 8 eV ε₁ often grazes zero, so the plasmon can be many eV wide, and another zero could have counted. Its energy hasn't been tested against measurement."], "structure": {"origin_choice": 2, "cell": {"a": 3.621, "c": 7.95}, "sites": [["Hf", "2c", 0.25, 0.25, 0.2736], ["Ge", "2a", 0.75, 0.25, 0], ["S", "2c", 0.25, 0.25, 0.6201]], "relaxed_in": "r²SCAN", "starting_structure": "a measured one from the Crystallography Open Database"}, "values": {"unscreened_plasma_energy_of_free_electrons_eV": 3.17, "least_unscreened_plasma_energy_over_polarisations_eV": 1.08, "polarisation_of_plasmon_and_onset": "across c", "lowest_plasmon_eV": 20.46, "interband_onset_eV": null, "reflectance_percent": {"450 nm": 44, "550 nm": 43, "633 nm": 42, "650 nm": 41}, "permittivity_at_633_nm": {"ε1": 12, "ε2": 12}, "dip_in_reflectance": {"wavelength_nm": 690, "reflectance_percent": 39}, "interband_ε2": {"0.5 eV": 14, "0.75 eV": 4.3, "1 eV": 6.5, "1.25 eV": 8.3, "1.5 eV": 12, "2 eV": 13, "3 eV": 12, "5 eV": 13}, "colour_CIELAB": {"L*": 72, "a*": 0, "b*": -1, "C*": 1}, "sunlight_absorbed_by_an_opaque_piece_percent": 53, "daylight_through_a_10_nm_film_percent": 31, "width_of_hyperbolic_range_eV": 0.57, "absorption_of_a_small_sphere_in_water_um2_per_um3": {"400 to 700 nm": 11, "700 to 1350 nm": 6.9}, "mean_interband_ε2_from_800_to_2500_nm": 7.7}, "ground_state": {"method": "r²SCAN", "program": "dft", "energy_above_hull_meV_per_atom": 0, "magnetic_order": "none"}, "notes_on_the_results": {"notes": ["The free electrons' plasma energy is 3.17 eV (3.8 across c and 1.1 along c). The plasmon is given for light polarised across c, where the crystal conducts best. That polarisation's ε₁ first rises through zero at 1.18 eV, but with an ε₂ of 10 that is too damped to count as a plasmon. The lowest zero that is sharp, or has little loss, is the plasmon at 20.46 eV.", "Up to 8 eV, the mean ε₂ of the transitions between bands has local peaks of 15 at 2.7 eV and 16 at 4.4 eV. For light polarised across c, the ε₂ of the transitions between bands is already over 1 at 0.3 eV, the lowest energy that is looked at, so no onset is given. A clear window, in which it stays under 1 just above the plasmon, is looked for only where the plasmon lies under 5 eV.", "Between 0.5 and 5 eV, a small sphere of it in water absorbs with its most prominent peak at 1.10 eV, where its cross-section for each volume is 8.5 μm² per μm³ and ε is −3.1 + 9.7i for the polarisation that absorbs most. By 5 eV that cross-section has risen further, to 36. The sphere's plasmon needs ε₁ near −3.5 and a small ε₂.", "From 0.41 eV to 0.98 eV the crystal is hyperbolic: ε₁ is negative for one polarisation and positive for another, and in both larger in size than ε₂. The loss matters least at 0.78 eV, where ε is −30 + 7.5i across c and 16 + 4.1i along c. Its lower end is set by the positive ε₁, where ε is 6.1 + 7.1i along c. Its upper end is set by the negative ε₁, where ε is −8.5 + 8.9i across c."]}, "run_times": {"this_property": ["r²SCAN single point with independent-particle optics (6 atoms, 576 k-points, 42 empty bands): 12 min on 4 vCPUs (AMD EPYC)."]}}